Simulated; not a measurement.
{"formula": "Cu15Ti2V3S20", "space_group": "P-42m", "property": "magnetic moments under pressure", "method": {"name": "r²SCAN, from cells of slightly less and more volume with the shape and atoms relaxed, at 0 K", "program": "dft", "known_error": "In our tests of r²SCAN on three strongly magnetic metals, the net moment's fall with pressure was within 12% of the measured one in two of them, but three times too small in YFe₂, and in 29 crystals whose d ln m/d ln V was 1 or more, another meta-GGA found no magnetic order in half, and typically differed by a factor of two in the rest."}, "caution": "The crystal's structure or ground state is in some doubt; see the notes after the results.", "structure": {"cell": {"a": 5.405, "c": 27.049}, "sites": [["Cu", "1a", 0, 0, 0], ["Cu", "2f", 0.5, 0, 0.5], ["Cu", "2g", 0, 0, 0.2025], ["Cu", "2g", 0, 0, 0.4008], ["Cu", "4m", 0, 0.5, 0.1009], ["Cu", "4m", 0, 0.5, 0.3014], ["Ti", "2g", 0, 0, 0.1014], ["V", "1c", 0, 0, 0.5], ["V", "2g", 0, 0, 0.3016], ["S", "4n", 0.2349, 0.2349, 0.2547], ["S", "4n", 0.2357, 0.2357, 0.4531], ["S", "4n", 0.2361, 0.2361, 0.6516], ["S", "4n", 0.2403, 0.2403, 0.0524], ["S", "4n", 0.2416, 0.2416, 0.8501]], "relaxed_in": "r²SCAN", "starting_structure": "a guess, made by putting other elements into another crystal's structure, and relaxing or resizing it with learned potentials"}, "values": {"log_moment_slope_with_log_volume": null, "hydrostatic_bulk_modulus_GPa": 42.5}, "ground_state": {"method": "r²SCAN", "program": "dft", "energy_above_hull_meV_per_atom": 8, "magnetic_order": "ferromagnetic", "kind_of_order_is_decided_in_this_method": false}, "notes_on_the_results": {"notes": ["With 2% less and more volume (steps of 0.02 in ln V), and the shape and atoms relaxed, in the same magnetic order, the pressure changes by +0.89 and −0.81 GPa, which is a bulk modulus of 42.5 GPa. Each 1% of volume changes a by 0.34% and c by 0.33%.", "The moments are too weak for a slope, at 0.031 μB per atom. From the squeezed cell to the stretched one, the integral of the spin density's size is 0.034, 0.031 and 0.025 μB per atom.", "The remaining notes are on the crystal's structure and ground state.", "The magnetic order is undecided, since the lowest states are too close to rank with confidence. DFT often gives a metal weak moments that the real one lacks, so this one's may not be real.", "The ground state's Fermi level lies about 0.4 eV below a gap of about 0.9 eV, with 2 holes between them for every 40 atoms."]}, "run_times": {"this_property": ["r²SCAN relaxation in a fixed cell, 5 runs (40 atoms, 128 k-points, spin-polarised): from 2.9 min (1 step) to 7.1 min (3 steps) on 16 vCPUs (Intel Xeon), summing to 29 min."]}}